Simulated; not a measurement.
{"material": "amorphous Hf₀.₈Y₀.₂O₁.₉ on Si", "family": "amorphous insulators on silicon, germanium and other cubic channels", "design": {"channel": "Si", "host": "Hf", "guest": "Y", "share": 0.2, "nitrogen": 0}, "what": "one cell of amorphous Hf₀.₈Y₀.₂O₁.₉", "formula": "Hf24Y6O57", "method": "Quenched from the melt with the learned potential PET-MAD, which also gave the vibrations, and relaxed with its cell in r²SCAN (our DFT code). The gap with vibrations is from one snapshot, so its difference from the gap at rest is noisy. A gap is at Γ. It passes over one filled level for every 20 anions, and up to as many empty ones that are spread over fewer than ten atoms. The optical permittivity is from r²SCAN in VASP.", "check_against_measurements": {"summary": "This method failed its check, against internal photoemission from one group on 12 channels and photoemission from seven groups on silicon. Between channels, a change in the insulator's conduction edge over the channel's valence edge was 0.68 eV off (root mean square), where 0.5 was allowed and predicting no change gives 0.70. A change of insulator was 0.69 eV off for electrons, against 0.64, and 0.87 for holes, against 0.92. Without silica, both were about twice as far off as predicting no change. Against internal photoemission, the conduction edges of insulators other than silica lay 0.5 eV too low on silicon, on average, and 0.5 eV too high on germanium. Barriers for holes were 0.7 eV too high on average, and Al₂O₃'s and HfO₂'s on silicon 0.9 to 2.3 eV too high. Nine of the alloy channels weren't compared, SiGe among them. The channel's gap, which the barrier for electrons subtracts, is unchecked, as are the density, the permittivity and the bonds.", "properties": {}}, "caveats": ["By our own rule, a cell is partly crystallised if its cations' strongest Bragg peak is over half a perfect crystal's. Glassy ones have 0.15 to 0.4 of it, and some lie between.", "The hybrid's gaps of these glasses can miss those of real films by about 2 eV either way. Silica's is 9.9 eV against a measured 8.9 (Afanas'ev and Stesmans, 2000)."], "quench_ps": 14.4, "partly_crystallised": true, "density_g_cm3": 8.014, "optical_permittivity_zz": 3.833, "gap_ev": {"r2scan": 4.673, "hse06": 5.712, "dielectric_dependent_pbe0": 6.562, "dielectric_dependent_pbe0_with_vibrations": 6.389}, "cations": {"Hf": {"anions_around": 6.042, "median_bond_angstrom": 2.083}, "Y": {"anions_around": 6.667, "median_bond_angstrom": 2.287}}, "largest_force_left_ev_angstrom": 0.036, "structure_from_learned_potential": {"lattice_angstrom": [[10.58, 0.0, 0.0], [0.0, 10.58, 0.0], [0.0, 0.0, 10.58]], "sites_fractional": [["O", 0.2761, 0.6387, 0.6353], ["O", 0.0726, 0.4082, 0.4989], ["Hf", 0.2231, 0.4297, 0.3724], ["O", 0.8786, 0.6184, 0.1225], ["Hf", 0.8756, 0.0582, 0.2184], ["O", 0.9917, 0.0574, 0.0702], ["Hf", 0.4938, 0.5651, 0.2283], ["O", 0.114, 0.3854, 0.7809], ["O", 0.8507, 0.3192, 0.5282], ["Hf", 0.9255, 0.6758, 0.2968], ["O", 0.8184, 0.7766, 0.4322], ["O", 0.5822, 0.4818, 0.6372], ["Hf", 0.5133, 0.268, 0.2075], ["O", 0.3364, 0.6115, 0.3643], ["Hf", 0.968, 0.4321, 0.6644], ["O", 0.4731, 0.1304, 0.0697], ["O", 0.9533, 0.5817, 0.7913], ["O", 0.8546, 0.9295, 0.6518], ["O", 0.4952, 0.7491, 0.5508], ["O", 0.5776, 0.5736, 0.4053], ["O", 0.8955, 0.2856, 0.7591], ["O", 0.8856, 0.7976, 0.9111], ["O", 0.9568, 0.3865, 0.0196], ["O", 0.1024, 0.5677, 0.2728], ["O", 0.3212, 0.8966, 0.273], ["Hf", 0.6651, 0.1013, 0.9574], ["Hf", 0.9763, 0.926, 0.4938], ["Y", 0.0181, 0.217, 0.9203], ["Hf", 0.8651, 0.7334, 0.7131], ["O", 0.3464, 0.4025, 0.5083], ["O", 0.9949, 0.1142, 0.5737], ["O", 0.4558, 0.4545, 0.8488], ["Hf", 0.3067, 0.7265, 0.959], ["O", 0.0656, 0.7957, 0.3549], ["O", 0.629, 0.7093, 0.2191], ["O", 0.1789, 0.248, 0.3504], ["Y", 0.2475, 0.0548, 0.3832], ["Hf", 0.2016, 0.8036, 0.6651], ["Y", 0.3218, 0.0712, 0.8788], ["O", 0.5485, 0.0371, 0.8136], ["Hf", 0.4711, 0.9606, 0.1588], ["Hf", 0.7427, 0.7617, 0.0649], ["O", 0.0368, 0.0465, 0.3403], ["O", 0.8279, 0.5129, 0.3402], ["O", 0.6018, 0.948, 0.5427], ["O", 0.3518, 0.908, 0.0142], ["O", 0.378, 0.3953, 0.2389], ["O", 0.3753, 0.6781, 0.1327], ["Hf", 0.2764, 0.3804, 0.8665], ["O", 0.2341, 0.5475, 0.961], ["O", 0.6611, 0.1767, 0.6041], ["Hf", 0.9961, 0.2371, 0.4234], ["O", 0.4552, 0.7235, 0.8369], ["O", 0.7156, 0.1504, 0.1454], ["Hf", 0.2172, 0.7322, 0.258], ["O", 0.6248, 0.9119, 0.0411], ["O", 0.6827, 0.6092, 0.9666], ["O", 0.8665, 0.8577, 0.1841], ["O", 0.0211, 0.7653, 0.6074], ["O", 0.1322, 0.7693, 0.0856], ["O", 0.6749, 0.7443, 0.7327], ["O", 0.8105, 0.0561, 0.4084], ["O", 0.8283, 0.078, 0.8653], ["Hf", 0.0361, 0.9008, 0.9699], ["O", 0.6276, 0.2919, 0.3686], ["Y", 0.5392, 0.2863, 0.7319], ["O", 0.6016, 0.4292, 0.1496], ["Hf", 0.6307, 0.7863, 0.4136], ["O", 0.3455, 0.9206, 0.7181], ["Y", 0.0284, 0.5708, 0.9777], ["O", 0.2248, 0.2428, 0.9764], ["O", 0.6023, 0.9363, 0.3036], ["O", 0.1157, 0.026, 0.8571], ["O", 0.1529, 0.7774, 0.8497], ["Hf", 0.5833, 0.588, 0.8173], ["Hf", 0.8322, 0.1241, 0.6767], ["Y", 0.8111, 0.4016, 0.1553], ["Hf", 0.4225, 0.5691, 0.5423], ["O", 0.1717, 0.9392, 0.5314], ["Hf", 0.6285, 0.0988, 0.4277], ["O", 0.9113, 0.2515, 0.2587], ["O", 0.351, 0.2357, 0.7578], ["O", 0.644, 0.2728, 0.901], ["O", 0.8243, 0.5614, 0.6007], ["Hf", 0.5292, 0.8778, 0.7055], ["O", 0.4502, 0.1185, 0.321], ["Hf", 0.7205, 0.4494, 0.4822]]}, "structure_after_r2scan": {"lattice_angstrom": [[10.646, 0.077, 0.083], [0.077, 10.406, -0.069], [0.083, -0.069, 10.718]], "sites_fractional": [["O", 0.2759, 0.6457, 0.6324], ["O", 0.0745, 0.4104, 0.5033], ["Hf", 0.2247, 0.4305, 0.377], ["O", 0.881, 0.6146, 0.1205], ["Hf", 0.8794, 0.0604, 0.2169], ["O", 0.9946, 0.0586, 0.0679], ["Hf", 0.4951, 0.567, 0.2312], ["O", 0.1113, 0.3991, 0.787], ["O", 0.8525, 0.3204, 0.5311], ["Hf", 0.9281, 0.6727, 0.293], ["O", 0.8195, 0.7775, 0.4273], ["O", 0.5825, 0.4827, 0.6357], ["Hf", 0.5147, 0.2678, 0.2133], ["O", 0.3375, 0.615, 0.3667], ["Hf", 0.9666, 0.435, 0.6649], ["O", 0.4781, 0.1305, 0.076], ["O", 0.9404, 0.5816, 0.7939], ["O", 0.8487, 0.9305, 0.6476], ["O", 0.4955, 0.7529, 0.5483], ["O", 0.5792, 0.575, 0.4052], ["O", 0.9, 0.2864, 0.758], ["O", 0.8839, 0.7996, 0.9126], ["O", 0.9548, 0.3801, 0.0189], ["O", 0.1053, 0.5646, 0.2755], ["O", 0.3207, 0.8968, 0.2713], ["Hf", 0.6651, 0.1038, 0.9556], ["Hf", 0.9763, 0.9234, 0.4914], ["Y", 0.0168, 0.2119, 0.9158], ["Hf", 0.8609, 0.7359, 0.7132], ["O", 0.3483, 0.4028, 0.5092], ["O", 0.9915, 0.1128, 0.5705], ["O", 0.4494, 0.4573, 0.843], ["Hf", 0.3069, 0.722, 0.9619], ["O", 0.0645, 0.7953, 0.3536], ["O", 0.6304, 0.7097, 0.2184], ["O", 0.1801, 0.2481, 0.3513], ["Y", 0.2493, 0.0537, 0.3866], ["Hf", 0.1965, 0.8095, 0.6718], ["Y", 0.3211, 0.0674, 0.879], ["O", 0.5471, 0.0374, 0.8148], ["Hf", 0.4719, 0.9568, 0.1575], ["Hf", 0.7451, 0.7595, 0.0645], ["O", 0.0381, 0.0465, 0.34], ["O", 0.8286, 0.5127, 0.3399], ["O", 0.6054, 0.9493, 0.5433], ["O", 0.3529, 0.9073, 0.0155], ["O", 0.3793, 0.3968, 0.2434], ["O", 0.3781, 0.6774, 0.1328], ["Hf", 0.2733, 0.379, 0.8661], ["O", 0.2343, 0.5423, 0.9715], ["O", 0.6619, 0.1812, 0.6021], ["Hf", 0.9973, 0.238, 0.4232], ["O", 0.453, 0.7232, 0.8365], ["O", 0.7259, 0.1574, 0.1366], ["Hf", 0.2179, 0.7306, 0.258], ["O", 0.6267, 0.912, 0.0415], ["O", 0.6792, 0.6095, 0.9667], ["O", 0.8694, 0.8583, 0.1803], ["O", 0.0199, 0.766, 0.6114], ["O", 0.1341, 0.7683, 0.0885], ["O", 0.6712, 0.744, 0.7341], ["O", 0.809, 0.0557, 0.4023], ["O", 0.827, 0.0793, 0.8623], ["Hf", 0.036, 0.8951, 0.9728], ["O", 0.6329, 0.2944, 0.3684], ["Y", 0.5343, 0.2848, 0.7304], ["O", 0.6015, 0.4288, 0.1511], ["Hf", 0.6331, 0.7874, 0.4122], ["O", 0.3446, 0.9215, 0.7182], ["Y", 0.0283, 0.5634, 0.9707], ["O", 0.2209, 0.2384, 0.9722], ["O", 0.6007, 0.9378, 0.3038], ["O", 0.1158, 0.0143, 0.8536], ["O", 0.1537, 0.7657, 0.8546], ["Hf", 0.5833, 0.5862, 0.8181], ["Hf", 0.83, 0.1268, 0.6752], ["Y", 0.8104, 0.3968, 0.1558], ["Hf", 0.4237, 0.5718, 0.5422], ["O", 0.1712, 0.9372, 0.5311], ["Hf", 0.6287, 0.0998, 0.4289], ["O", 0.9145, 0.2539, 0.2623], ["O", 0.3472, 0.2323, 0.7564], ["O", 0.6405, 0.2756, 0.895], ["O", 0.8239, 0.5659, 0.5988], ["Hf", 0.5279, 0.8776, 0.7028], ["O", 0.451, 0.1232, 0.3284], ["Hf", 0.7217, 0.45, 0.4818]]}, "run_times": ["r²SCAN and HSE06 on the channel's crystal in our DFT code (8 atoms): 26 s on 16 vCPUs (Intel Xeon).", "melt, quench and vibrations of the glass with PET-MAD, 6 runs (87 atoms): 1,227 to 1,283 s each on 4 vCPUs (AMD EPYC).", "r²SCAN relaxation of the glass in our DFT code, 6 runs (87 atoms): 89 to 566 s each on 16 vCPUs (AMD EPYC, Intel Xeon).", "levels of the glass in our DFT code, once with HSE06 and twice with dielectric-dependent PBE0, 6 runs (87 atoms): 328 to 394 s each on 16 vCPUs (AMD EPYC).", "melt and quench of the insulator on the channel with PET-MAD, 10 runs (220 atoms): 1,067 to 1,409 s each on 16 vCPUs (AMD EPYC).", "r²SCAN relaxation of the stack in our DFT code, 10 runs (220 atoms): 139 to 474 s each on 16 vCPUs (AMD EPYC, Intel Xeon)."]}